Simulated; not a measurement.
{"subject": "Segregation of Pt to the coincidence interface of Cu(111) with Ti-terminated TiN(111)", "series": ["Guests at the coincidence interface of Cu(111) with Ti-terminated TiN(111), in which the guest changes", "Pt at the interfaces of Cu (fcc), in which the other material or the faces that meet changes"], "method": "Plane-wave PAW r²SCAN, at a cutoff of 570 eV, with no spin–orbit coupling, zero-point energy or entropy. The periodic cell has 147 sites and one guest for every 0.66 nm² of the interface, 8.8 Å from its images. Its size is fixed, and its second interface, whose atoms are held, is 14.7 Å away across the Cu. The learned potential PET-MAD proposed forms at the interface from 19 starts. r²SCAN relaxed 6 of those forms, mostly the likeliest to be lowest. The perfect crystal, in a cell of 108 sites, was searched likewise. The starts had the guest both on sites and in holes, and an atom that it replaces goes to the perfect crystal. A guest beside a vacancy wasn't tried, and a large one may lie lower there. Nor was it tried on the sites of the TiN or inside that, where it may lie lower. Relaxations ran to 0.015 eV/Å, looser than the program's default, on 6 k-points with a Gaussian smearing of 0.25 eV. Each energy is a single point on 35 k-points, at a smearing of 0.15 eV, with a search for lower electronic states, extrapolated to no smearing. In those the program solves a few k-points and interpolates to the rest, which isn't its default, and the search's trials take a coarser mesh. The other cells' meshes are about as dense. The other methods are such single points on r²SCAN's lowest structures, scaled to their own volume of Cu: PBEsol (480 eV, lengths × 0.9964) and RPBE (480 eV, lengths × 1.0269). Neighbours are an element's atoms up to 1.25 times as far as its nearest. A Bader charge is left out where the program warned that the basins are ill-defined. A segregation energy is a form's energy less that of the guest's lowest form in the perfect crystal, so a negative one means that the interface binds it. Whether the guest would dissolve or precipitate isn't tested.", "known_errors": "In our tests on 6 cases at interfaces, twice the area moved the lowest segregation energy by 0.04 eV on average (8% of the mean size, and at most 0.11 eV), and the change in the work of separation by 0.07 eV on average (8% of the mean size, and at most 0.18 eV). Harder searches on other potentials found a form over 0.05 eV lower, in the bulk or at the interface, in none of 20 random cases, and on the faces in 4 of 20. None of those tests had a compound wire or SiO2. ", "lab_check": "Too few measurements could be compared to pass or fail our segregation energies at interfaces. Against the only one, a loosely measured enthalpy at Al's interface with Al₂O₃, r²SCAN bound the guest too weakly, by 57% of the measured size.", "clean_interface": {"method": "r²SCAN", "surface_cells_of_wire_and_partner": [4, 3], "angle_between_their_shortest_lattice_vectors_deg": 30.0, "wire_strain_percent": 0, "partner_principal_strains_percent": [-2.4, -2.4], "wire_thickness_A": 14.7, "partner_thickness_A": 9.6, "wire_atoms_in_a_full_layer": 12, "wire_atoms_added_at_the_interface": 0, "wires_outer_layers": [{"atoms": 12, "spacing_from_the_partners_first_layer_A": 2.27}], "pairs_across_the_interface": {"Cu-N": {"shortest_A": 3.52}, "Cu-Ti": {"shortest_A": 2.5, "within_3.5_A": {"pairs_per_nm2": 54.2, "mean_A": 2.87}}}, "work_of_separation_J_m2": 3.65, "work_of_parting_one_layer_within_the_wire_J_m2": 3.0, "found_by": "learned potentials' searches over translations and the number of the wire's atoms, with the lowest forms relaxed in r²SCAN. The orientation and termination were chosen, and the interface was kept sharp."}, "in_the_perfect_crystal": [{"form": "in place of Cu", "r²SCAN": {"site_without_the_guest": {"neighbours": "12 Cu at a mean 2.53 Å", "Voronoi_volume_A3": 11.4}, "guest_to_neighbours_A": {"Cu": [2.57, 2.57, 2.57, 2.57, 2.57, 2.58, 2.58, 2.58, 2.58, 2.58, 2.58, 2.58]}, "guest_Voronoi_volume_A3": 12.1, "largest_move_of_the_host_A": 0.05, "guest_Bader_charge_e": -0.74, "guest_Hirshfeld_moment_muB": 0.0}, "PBEsol": {"guest_Hirshfeld_moment_muB": 0.0}, "RPBE": {"guest_Hirshfeld_moment_muB": 0.0}}], "at_the_interface": [{"form": "in place of Cu, 1.2 Å from the plane (the roomiest site)", "such_places_per_nm2": 13.55, "r²SCAN": {"site_without_the_guest": {"neighbours": "9 Cu at a mean 2.54 Å and 2 Ti at a mean 2.81 Å", "Voronoi_volume_A3": 12.5}, "guest_to_neighbours_A": {"Ti": [2.45, 2.96, 2.99], "Cu": [2.48, 2.57, 2.6, 2.6, 2.62, 2.62, 2.65, 2.69, 2.72]}, "guest_Voronoi_volume_A3": 13.1, "largest_move_of_the_host_A": 0.16, "guest_Hirshfeld_moment_muB": 0.0, "segregation_energy_eV": -0.48}, "PBEsol": {"guest_Hirshfeld_moment_muB": 0.0}, "RPBE": {"guest_Hirshfeld_moment_muB": 0.0}}, {"form": "in place of Cu, 1.1 Å from the plane", "such_places_per_nm2": 4.52, "r²SCAN": {"site_without_the_guest": {"neighbours": "9 Cu at a mean 2.55 Å and 3 Ti at a mean 2.75 Å", "Voronoi_volume_A3": 12.3}, "guest_to_neighbours_A": {"Cu": [2.51, 2.52, 2.52, 2.67, 2.67, 2.67, 2.71, 2.71, 2.71], "Ti": [2.67, 2.68, 2.68]}, "guest_Voronoi_volume_A3": 13.0, "largest_move_of_the_host_A": 0.13, "guest_Bader_charge_e": -1.29, "guest_Hirshfeld_moment_muB": 0.0, "segregation_energy_eV": -0.4}}, {"form": "in place of Cu, 3.2 Å from the plane (the tightest site)", "such_places_per_nm2": 4.52, "r²SCAN": {"site_without_the_guest": {"neighbours": "12 Cu at a mean 2.53 Å", "Voronoi_volume_A3": 11.4}, "guest_to_neighbours_A": {"Cu": [2.55, 2.55, 2.55, 2.57, 2.58, 2.58, 2.59, 2.59, 2.59, 2.59, 2.59, 2.59]}, "guest_Voronoi_volume_A3": 12.1, "largest_move_of_the_host_A": 0.06, "guest_Bader_charge_e": -0.75, "guest_Hirshfeld_moment_muB": 0.0, "segregation_energy_eV": -0.02}}, {"form": "in place of Cu, 3.2 Å from the plane", "such_places_per_nm2": 13.55, "r²SCAN": {"site_without_the_guest": {"neighbours": "12 Cu at a mean 2.54 Å", "Voronoi_volume_A3": 11.5}, "guest_to_neighbours_A": {"Cu": [2.55, 2.55, 2.56, 2.56, 2.57, 2.58, 2.58, 2.58, 2.58, 2.59, 2.63, 2.63]}, "guest_Voronoi_volume_A3": 12.1, "largest_move_of_the_host_A": 0.07, "guest_Bader_charge_e": -0.75, "guest_Hirshfeld_moment_muB": 0.0, "segregation_energy_eV": 0.01}}, {"form": "near a site of Cu, whose atom it has pushed into a hole, 0.9 Å from the plane", "such_places_per_nm2": 13.55, "r²SCAN": {"site_without_the_guest": {"neighbours": "9 Cu at a mean 2.54 Å and 2 Ti at a mean 2.81 Å", "Voronoi_volume_A3": 12.5}, "guest_off_that_site_A": 0.8, "guest_to_neighbours_A": {"Cu": [2.43, 2.46, 2.48, 2.49, 2.52, 2.52, 2.7], "Ti": [2.53, 2.67, 2.81], "N": [3.25]}, "guest_Voronoi_volume_A3": 12.6, "largest_move_of_the_host_but_for_the_pushed_atom_A": 0.91, "guest_Bader_charge_e": -1.15, "guest_Hirshfeld_moment_muB": 0.0, "segregation_energy_eV": 0.92}}, {"form": "interstitial, 0.8 Å from the plane", "such_places_per_nm2": 4.52, "r²SCAN": {"nearest_site_of_the_clean_cell_A": 1.49, "guest_to_neighbours_A": {"Cu": [2.45, 2.45, 2.45, 2.52, 2.57, 2.57, 2.58], "Ti": [2.62, 2.62, 2.62]}, "guest_Voronoi_volume_A3": 12.6, "largest_move_of_the_host_A": 1.02, "guest_Bader_charge_e": -1.21, "guest_Hirshfeld_moment_muB": 0.0, "segregation_energy_eV": 0.92}}], "lowest_form": {"segregation_energy_eV": {"r²SCAN": -0.48, "PBEsol": -0.48, "RPBE": -0.47}, "agreement": "The methods agree on the sign. In r²SCAN, PBEsol and RPBE the interface binds the guest. They span 0.01 eV, or 2% of the largest."}, "cohesion": {"method": "The cell is parted between its two materials by 13 Å of vacuum, with a dipole correction, and relaxed. The change in the work of separation is the guest's energy on the faces less that in its lowest form at the interface (Rice and Wang's measure), so a positive one strengthens it and a negative one embrittles it. This is ideal brittle parting, with no plasticity, and it matters only as far as the guest gathers there. r²SCAN relaxed 5 of the potential's forms on the faces. The two materials stay joined at the cell's second interface.", "lab_check": "This sort missed its lab check, of the sign of a guest's effect on adhesion. With the guest in the lowest form that counted on either face, r²SCAN (in some cases r²SCAN+rVV10) had the right sign in 12 of 13 cases where it lowers a measured adhesion, and in 6 of 11 where it raises one (3 of 11 before we found values on oxides' faces unsound, and stopped counting them). With the guest kept on the wire's face those were 9 of 13 and 9 of 11. Most of the measurements are loose, and a bare face can be far more reactive than a real one.", "doubts": ["Some of these results are doubtful; see the notes after them."], "with_the_guest_on_the_face_of_the_wire": {"form": "in place of Cu, in the outermost plane of the face of Cu", "r²SCAN": {"site_without_the_guest": {"neighbours": "9 Cu at a mean 2.52 Å"}, "guest_to_neighbours_A": {"Cu": [2.56, 2.56, 2.56, 2.56, 2.56, 2.56, 2.57, 2.58, 2.58]}, "largest_move_of_the_host_A": 0.06, "guest_Bader_charge_e": -0.7, "guest_Hirshfeld_moment_muB": 0.0, "change_in_work_function_eV": 0.07, "segregation_energy_eV": -0.16}, "PBEsol": {"guest_Hirshfeld_moment_muB": 0.0}, "RPBE": {"guest_Hirshfeld_moment_muB": 0.0}, "change_in_work_of_separation_eV_per_guest": {"r²SCAN": 0.32, "PBEsol": 0.37, "RPBE": 0.38}, "at_this_coverage": {"r²SCAN": {"J_m2": 0.08, "percent_of_the_clean_work": 2.1}}, "agreement": "The methods agree on the sign. In r²SCAN, PBEsol and RPBE it raises the work of this parting, which isn't the easiest. They span 0.06 eV, or 16% of the largest."}, "with_the_guest_on_the_face_of_the_other_material": {"form": "added, 1.9 Å beyond the outermost plane of the face of TiN", "r²SCAN": {"guest_to_neighbours_A": {"Ti": [2.5, 2.5, 2.5]}, "largest_move_of_the_host_A": 0.03, "guest_Bader_charge_e": -1.2, "guest_Hirshfeld_moment_muB": 0.27, "change_in_work_function_eV": -0.26, "segregation_energy_eV": -0.49}, "PBEsol": {"guest_Hirshfeld_moment_muB": 0.0}, "RPBE": {"guest_Hirshfeld_moment_muB": 0.14}, "change_in_work_of_separation_eV_per_guest": {"r²SCAN": -0.01, "PBEsol": 0.03, "RPBE": -0.28}, "at_this_coverage": {"r²SCAN": {"J_m2": 0.0, "percent_of_the_clean_work": -0.1}}, "agreement": "In RPBE it lowers the work of separation of the interface. In r²SCAN and PBEsol the value is within 0.05 eV of zero. They span 0.31 eV, or 111% of the largest."}, "notes_on_the_results": {"doubts": ["In r²SCAN, PBEsol and RPBE, on the faces, the cell without the guest is magnetic, and the guest can change its moments.", "The clean Cu parts more easily within itself, so this isn't where the joint would break, and its own atoms may also gain by staying on the other face."]}}, "structure": {"about": "The lowest form at the interface, relaxed in r²SCAN, in Å, from the guest outwards. The interface is normal to z.", "cell": [[7.585, 4.379, 0.0], [-7.585, 4.379, 0.0], [0.0, 0.0, 24.258]], "atoms": "Pt 0.00 0.00 0.00; Ti -1.10 0.03 2.19; Cu 2.48 0.02 -0.05; Cu 1.09 -2.33 -0.14; Cu 1.08 2.36 -0.15; Cu -1.50 -2.12 -0.16; Cu 1.14 0.78 -2.22; Cu -1.50 2.14 -0.16; Cu -0.16 -1.46 -2.21; Cu -2.69 0.01 -0.04; Cu -1.41 0.72 -2.21; Ti 1.48 -1.39 2.15; Ti 1.49 1.45 2.16; N 0.62 0.03 3.34; Cu 2.35 -1.43 -2.21; Cu -0.19 2.95 -2.21; Ti -1.03 -2.92 2.16; Cu -2.71 -1.43 -2.22; Ti -1.03 2.98 2.16; N -1.89 -1.45 3.33; N -1.89 1.51 3.33; Cu 3.59 -2.09 -0.15; Cu 3.59 2.12 -0.15; Cu 3.65 0.72 -2.22; Cu 2.38 2.95 -2.23; Ti -3.57 -1.40 2.17; Ti -3.57 1.46 2.17; Cu 1.11 -3.67 -2.21; N 0.64 -2.88 3.32; Cu 1.10 -0.71 -4.27; N 0.64 2.94 3.32; Cu -0.16 1.48 -4.27; Ti 3.98 0.03 2.17; Cu -1.43 -0.72 -4.27; Cu -3.93 0.77 -2.20; Ti -0.21 -1.43 4.55; Ti -0.21 1.50 4.54; N 3.17 -1.43 3.32; N 3.17 1.50 3.32; Cu 5.01 0.01 -0.12; Cu -5.09 0.01 -0.12; Cu 2.37 1.48 -4.28; Ti 2.33 0.03 4.55; Cu -0.16 -2.90 -4.27; Cu -2.69 1.48 -4.27; Ti -2.74 0.03 4.55; N -4.44 0.03 3.33; Cu 4.89 -1.44 -2.23; Cu 3.62 -0.71 -4.28; Cu 2.36 -2.90 -4.26; Cu 1.10 3.66 -4.28; Ti 2.32 -2.89 4.54; Cu -3.96 -0.70 -4.28; Ti 2.32 2.95 4.54; N -1.05 0.03 5.82; N 1.48 -1.43 5.81; N 1.48 1.49 5.81; Cu -0.18 0.02 -6.33; Ti -6.14 0.03 2.16; N -1.05 -2.89 5.81; N 5.68 0.03 3.32; N -1.05 2.95 5.81; Cu 6.18 0.75 -2.21; Cu 4.90 1.48 -4.27; Cu 2.35 0.02 -6.33; Cu 1.09 -2.17 -6.33; Ti 4.85 -1.43 4.54; Cu 1.09 2.21 -6.33; Ti 4.85 1.49 4.54; Cu -1.44 -2.17 -6.33; Cu -1.44 2.21 -6.33; Cu -2.70 0.02 -6.33; N -3.58 -1.43 5.81; N -3.58 1.49 5.81; N 4.00 0.03 5.82; Ti 0.63 0.03 7.08; Cu 7.41 0.01 -0.04; Ti -1.89 -1.43 7.09; Ti -1.89 1.50 7.09; Cu 6.15 -0.71 -4.28; Cu 3.62 -2.17 -6.33; Cu 3.62 2.21 -6.33; Ti 0.64 -2.88 7.09; Ti 0.64 2.95 7.09; Ti 3.16 -1.43 7.09; Ti 3.16 1.50 7.09; Cu 4.88 0.02 -6.33; Cu -5.23 0.02 -6.33; Ti -4.43 0.03 7.09; N -6.11 0.03 5.81; N -0.21 -1.43 8.32; N -0.21 1.49 8.32; Cu 1.07 0.75 -8.39; Cu -0.19 -1.44 -8.40; Cu -1.45 0.76 -8.39; N 2.32 0.03 8.28; Ti 7.38 0.03 4.54; N -2.74 0.03 8.28; Cu 2.35 -1.44 -8.39; Cu -0.18 2.95 -8.39; Cu -2.71 -1.43 -8.39; Ti 5.69 0.03 7.08; N 2.32 -2.89 8.32; N 2.32 2.95 8.32; Cu 3.60 0.76 -8.39; Cu 1.08 -3.62 -8.39; Cu 2.34 2.94 -8.40; Cu -3.98 0.75 -8.39; Ti -1.08 0.03 9.46; Ti 1.49 -1.40 9.46; Ti 1.49 1.46 9.46; N 4.85 -1.43 8.32; Cu 7.41 0.02 -6.33; N 4.85 1.49 8.32; Cu 4.87 -1.44 -8.39; Ti -1.04 -2.91 9.46; Ti -1.04 2.98 9.46; Ti -3.56 -1.40 9.46; Ti -3.56 1.46 9.46; Ti 3.97 0.03 9.46; Cu 6.13 0.75 -8.39; Cu 1.09 -0.72 -10.45; Cu -0.20 1.49 -10.45; Cu -1.45 -0.67 -10.45; Cu 2.30 1.48 -10.45; Cu -0.23 -2.90 -10.45; Cu -2.76 1.48 -10.45; Cu 3.60 -0.67 -10.45; Cu 2.33 -2.89 -10.45; N 7.38 0.03 8.28; Cu 1.08 3.71 -10.45; Cu -3.97 -0.72 -10.45; Ti -6.14 0.03 9.46; Cu 4.86 1.49 -10.45; Cu -0.07 0.04 11.74; Cu 2.32 0.03 11.67; Cu -2.74 0.03 11.67; Cu 0.99 -2.28 11.74; Cu 0.99 2.34 11.74; Cu -1.54 -2.04 11.74; Cu -1.54 2.10 11.74; Cu 6.15 -0.72 -10.45; Cu 3.51 -2.04 11.74; Cu 3.52 2.10 11.74; Cu 4.98 0.04 11.74; Cu -5.13 0.04 11.74; Cu 7.38 0.03 11.67"}, "run_times": ["relaxations with the learned potential PET-MAD, which propose the guest's sites, 3 runs (108 to 147 atoms): 122 to 181 s each on 16 vCPUs (AMD EPYC, Intel Xeon).", "r²SCAN relaxation, 4 runs (108 to 109 atoms): 110 to 1,784 s each on 8 vCPUs (AMD EPYC, Intel Xeon).", "r²SCAN single point, with a search for lower electronic states, in the DFT code, 6 runs (108 to 148 atoms): 41 to 263 s each on one H100.", "PBEsol stresses of the perfect crystal, for its lattice, in the DFT code (1 atoms): 4 s on 16 vCPUs (AMD EPYC).", "PBEsol single point, with a search for lower electronic states, in the DFT code, 7 runs (108 to 148 atoms): 21 to 96 s each on one H100.", "RPBE stresses of the perfect crystal, for its lattice, in the DFT code (1 atoms): 5 s on 16 vCPUs (AMD EPYC).", "RPBE single point, with a search for lower electronic states, in the DFT code, 7 runs (108 to 148 atoms): 23 to 89 s each on one H100.", "r²SCAN relaxation, 10 runs (147 to 148 atoms): 273 to 2,299 s each on 16 vCPUs (AMD EPYC, AMD EPYC 9755, Intel Xeon).", "r²SCAN single point, with a search for lower electronic states, in the DFT code, 7 runs (147 to 148 atoms): 1,178 to 1,711 s each on 16 vCPUs (AMD EPYC, Intel Xeon, Intel Xeon 6975P-C).", "r²SCAN relaxation, 7 runs (147 to 148 atoms): 30 to 51 s each on one H100."]}